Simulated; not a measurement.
{"formula": "CsPt(SO4)2", "space_group": "P-1", "property": "relaxed structure and formation energy", "method": {"name": "r²SCAN", "program": "dft", "known_error": "On oxides and halides in our tests, it missed measured formation enthalpies by 0.07 eV per atom and volumes by 1% on average. Its competing phases and elements may have used any of our builds. Put on one zero, their energies agreed within 0.13 meV per atom in nine of ten, but about one magnetic run in fifty ended in another state."}, "notes": ["A learned potential took the relaxation's first steps, and DFT finished it. No distortion of lower symmetry was looked for, except any that an order of spins or orbitals brings, so the crystal may be unstable against one.", "The values with spin–orbit coupling rest on a further run, with no atom moved and the spins started along c. All the others leave it out.", "The hull is built from a list of measured and predicted phases of these elements, in the same method. Most of those were relaxed by a learned potential and then loosely by DFT, which in a few left the potential's cell as it was.", "In our tests the cohesive energies of 22 transition metals missed by 0.4 eV per atom on average, and a compound carries its elements' errors in proportion.", "A label such as O1 counts that element's sites, in the structure's order.", "The formation energy is relative to bcc Cs, fcc Pt, orthorhombic S₈ and O₂ molecules.", "Our list of phases has no other structure of this formula, so none was compared.", "Its gap is called direct or indirect in the zone of the magnetic cell, which is twice as large as the crystal's primitive cell and folds its bands.", "With spin–orbit coupling a gap in r²SCAN is usually too narrow, so it needn't be nearer the real one than the gap without.", "The magnetic orders were compared without spin–orbit coupling, which is strong on Pt, and can change which is lowest.", "r²SCAN can choose the wrong magnetic order, or give one to a crystal that really has none."], "caution": "Some of these results are doubtful; see the notes after them.", "values": {"formation_energy_eV_per_atom": -1.349, "energy_above_hull_meV_per_atom": 4, "cohesive_energy_eV_per_atom": 4.27, "band_gap_eV": 0.53, "gap_is_direct": false, "least_direct_gap_eV": 0.65, "density_g_per_cm3": 4.5, "volume_Å3_per_atom": 15.98, "magnetic_order": "antiferromagnetic", "kind_of_order_is_decided_in_this_method": true, "net_moment_μB_per_formula_unit": 0.0, "formation_energy_with_spin_orbit_eV_per_atom": -1.351, "band_gap_with_spin_orbit_eV": 0.36, "dimensions_of_bonding": 3, "is_polar": false, "nearest_neighbours_Å": {"S–O": 1.44, "Pt–O": 1.96, "Cs–O": 3.15}, "neighbours": {"Cs": "12 O at 3.15 to 3.38 Å [distorted CsO₁₂ cuboctahedron]", "Pt": "4 O at 1.96 Å [PtO₄ square]", "S": "4 O (2 at 1.44, 1 at 1.54 and 1 at 1.55 Å)", "O1": "1 S at 1.54 Å and 1 Pt at 1.96 Å (S–O–Pt 125°)", "O2": "1 S at 1.55 Å, 1 Pt at 1.96 Å (S–O–Pt 125°) and 1 Cs at 3.30 Å", "O3": "1 S at 1.44 Å and 3 Cs (1 at 3.15, 1 at 3.33 and 1 at 3.38 Å)", "O4": "1 S at 1.44 Å and 2 Cs at 3.24 and 3.29 Å"}, "shortest_distances_of_other_pairs_Å": {"Cs–S": 3.75}, "lowest_mixture_of_other_formulas": [{"formula": "Cs2S2O7", "space_group": "P-1", "share_of_atoms": 0.458, "formation_energy_eV_per_atom": -1.809, "structure_is_by_analogy": true}, {"formula": "PtSO4", "space_group": "P4_2/m", "share_of_atoms": 0.25, "formation_energy_eV_per_atom": -0.985, "structure_is_from": "OQMD"}, {"formula": "Pt(SO4)2", "space_group": "C2/m", "share_of_atoms": 0.229, "formation_energy_eV_per_atom": -1.04, "structure_is_from": "OQMD"}, {"formula": "PtO2", "space_group": "Pnnm", "share_of_atoms": 0.062, "formation_energy_eV_per_atom": -0.625, "structure_is_from": "the Materials Project"}], "energy_above_that_mixture_meV_per_atom": 4}, "structure": {"cell": {"a": 4.226, "b": 5.225, "c": 9.146, "alpha": 78.33, "beta": 89.81, "gamma": 76.07}, "sites": [["Cs", "1a", 0, 0, 0], ["Pt", "1g", 0, 0.5, 0.5], ["S", "2i", 0.461, 0.6189, 0.7276], ["O", "2i", 0.2121, 0.7255, 0.5934], ["O", "2i", 0.2454, 0.5805, 0.3218], ["O", "2i", 0.3317, 0.4602, 0.85], ["O", "2i", 0.4439, 0.1499, 0.2423]], "relaxed_in": "r²SCAN", "before_relaxation": {"source": "a calculated one from the Open Quantum Materials Database", "space_group": "P-1", "cell": {"a": 4.177, "b": 5.105, "c": 9.057, "alpha": 78.91, "beta": 89.87, "gamma": 75.69}, "sites": [["Cs", "1a", 0, 0, 0], ["Pt", "1g", 0, 0.5, 0.5], ["S", "2i", 0.465, 0.61, 0.7348], ["O", "2i", 0.2088, 0.7323, 0.5999], ["O", "2i", 0.2439, 0.6, 0.3195], ["O", "2i", 0.3315, 0.4477, 0.8568], ["O", "2i", 0.4297, 0.159, 0.2309]]}}, "notes_on_the_results": {"notes": ["Through its 4 O, Pt shares corners with 4 S. Through its 4 O, S shares corners with 2 Pt. That count leaves out Cs.", "The relaxed crystal is itself among the listed phases, one from OQMD.", "Without a U, the gap in r²SCAN of a compound with moments on an open d shell can be several times too narrow."]}, "run_times": {"relaxation_and_ground_state": ["The learned potential PET-MAD, first guess at the structure, which DFT may not use (12 atoms): 14 s on 4 vCPUs (Intel Xeon).", "r²SCAN single point, 2 runs (12 atoms): 9 s (72 k-points, light settings) and 15 s (48 k-points, spin-polarised) on 4 vCPUs (Intel Xeon).", "r²SCAN single point, 16 runs (spin-polarised): from 5 s (12 atoms, 72 k-points, light settings) to 23 s (24 atoms, 40 k-points, light settings) on 16 vCPUs, summing to 3.3 min.", "r²SCAN relaxation (12 atoms, 105 k-points, spin-polarised, 8 steps): 25 s on 16 vCPUs (AMD EPYC).", "r²SCAN single point with band energies, 3 runs (24 atoms, spin-polarised): from 9 s (40 k-points, bands at 14 k-points) to 44 s (120 k-points, bands at 185 k-points) on 16 vCPUs (AMD EPYC), summing to 78 s.", "r²SCAN+SOC single point with band energies, 2 runs (24 atoms, 40 k-points): 54 s (with a search for the band edges over many further k-points) and 58 s (bands at 14 k-points) on 16 vCPUs (AMD EPYC).", "Together these used 1.9 vCPU-hours."]}}